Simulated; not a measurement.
{"formula": "Cs3Y2I9", "space_group": "P6_3/mmc", "property": "orbital make-up of the electronic states", "method": {"name": "r²SCAN+rVV10, with Löwdin's projections of the states", "program": "our DFT code", "known_error": "In our tests on 61 crystals, our DFT code and VASP agreed within 0.05 eV on a centre and 1 point on a share nine times in ten, but another choice of orbitals often changes a share by 10 to 60% of itself, and typically moves a centre by 0.1 eV, or by 0.3 for an early metal's d and 0.7 for a metal's p."}, "notes": ["Our DFT code projects the states on free atoms' orbitals, made orthogonal by Löwdin's method, and our own script averages over energy, so counts and shares are approximate.", "A shell's centre is the mean energy of the middle 80% of its filled states, over all its element's atoms, and its marks are the means around their 10% and 90% points. Its count includes its share of the bonds, so a formally empty shell has one too.", "Energies are from the valence-band top, and states are counted down to −17 eV. A shell may have gaps between its marks, so its centre is a mean and needn't be a level. Weight in a distant band can pull a mark far out, and the centre too.", "The shares of the highest filled and the lowest empty state are means over any states that are degenerate with them. Those within 0.3 eV can differ, since a flatter band nearby can outweigh that state.", "The rest of the states lies in shells that aren't named, such as most elements' outer s, or in no orbital, as between the atoms. Most metals' empty p shells aren't projected on, so their neighbours' counts and shares take in part of that weight.", "The empty d shell of Cs isn't projected on, so the other atoms' shares take in part of that weight.", "The d shell of Y is wide enough to take in part of the neighbours' states, so its weight in the filled states can be too high.", "These states are calculated without spin–orbit coupling, which would split Cs 5p and I 5p.", "The remaining notes are on the crystal's structure and ground state.", "The gap of a halide in r²SCAN+rVV10 is typically 25 to 35% too narrow, by our tests.", "With spin–orbit coupling a gap in r²SCAN+rVV10 is usually too narrow, so it needn't be nearer the real one than the gap without."], "caution": "The crystal's structure or ground state is in some doubt; see the notes after the results.", "structure": {"cell": {"a": 8.358, "c": 21.084}, "sites": [["Cs", "2b", 0, 0, 0.25], ["Cs", "4f", "1/3", "2/3", 0.0711], ["Y", "4f", "1/3", "2/3", 0.6549], ["I", "6h", 0.5006, 0.0012, 0.25], ["I", "12k", 0.1614, 0.3228, 0.5831]], "relaxed_in": "r²SCAN+rVV10", "starting_structure": "a measured one from the Crystallography Open Database"}, "values": {"filled_shells": {"Cs 5p": {"electrons_per_atom": 6.0, "centre_eV": -7.58, "lower_mark_eV": -7.6, "upper_mark_eV": -7.5}, "Y 4d": {"electrons_per_atom": 1.9, "centre_eV": null, "lower_mark_eV": null, "upper_mark_eV": -0.8}, "I 5p": {"electrons_per_atom": 5.4, "centre_eV": -1.36, "lower_mark_eV": -2.5, "upper_mark_eV": -0.4}}, "shares_within_0.3_eV_of_the_valence_band_top_percent": {"I 5p": 98, "Y 4d": 1, "the rest": 1}, "shares_within_0.3_eV_of_the_conduction_band_bottom_percent": {"Y 4d": 78, "I 5p": 13, "the rest": 9}, "shares_of_the_highest_filled_state_percent": {"I 5p": 100}, "shares_of_the_lowest_empty_state_percent": {"Y 4d": 79, "I 5p": 11, "the rest": 11}}, "ground_state": {"method": "r²SCAN+rVV10", "program": "our DFT code", "energy_above_hull_meV_per_atom": 1, "magnetic_order": "none"}, "notes_on_the_results": {"notes": ["Part of Y 4d lies far down, among the s bands, which pull its lower mark down to −10.0 eV, and can pull its centre too, which comes out at −2.41 eV, so neither is given as a value.", "The highest energy at which Cs 5p holds most of the states is −7.48 eV, and the next band begins 4.00 eV above that.", "The remaining notes are on the crystal's structure and ground state.", "The ground state's band edges weren't searched for again with spin–orbit coupling, so its gap with that may be too wide."]}, "run_times": {"this_property": ["Our DFT code, r²SCAN+rVV10 single point with density of states (28 atoms, 48 k-points, 192-point k-mesh for the density of states): 94 s on 16 vCPUs (AMD EPYC)."]}}